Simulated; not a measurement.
{"formula": "Hg5O4Br2", "space_group": "Ibam", "property": "effective masses", "method": {"name": "r²SCAN without spin–orbit coupling or phonons, as the bare bands' conductivity masses, averaged over each edge's carriers at 300 K", "program": "The DFT code and BoltzTraP2 26.3.1"}, "notes": ["A carrier's mass is the harmonic mean over directions.", "The distance to the next band is the least at one k-point, among the states within 0.1 eV of the edge.", "Spin–orbit coupling on its heavy atoms can change the masses markedly.", "Coordinates of k are in the reciprocal axes of the conventional cell."], "caution": "Some of these results are doubtful; see the notes after them.", "values": {"electron_mass_mₑ": 0.24, "electron_masses_by_direction_mₑ": {"along a": 0.22, "along c": 0.23, "along b": 0.29}, "electron_density_of_states_mass_mₑ": 0.24, "effective_density_of_conduction_states_at_300_K_per_cm3": 2.9e+18, "conduction_bottom_at": "Γ", "distance_to_the_next_conduction_band_eV": 2.27, "hole_mass_mₑ": 1.7, "hole_masses_by_direction_mₑ": {"along b": 0.8, "along a": 2.8, "along c": 6.5}, "hole_density_of_states_mass_mₑ": 5.1, "effective_density_of_valence_states_at_300_K_per_cm3": 2.9e+20, "valence_top_at": "near k = (0.5, 0, 0.33)", "distance_to_the_next_valence_band_eV": 0.0}, "structure": {"cell": {"a": 6.247, "b": 12.058, "c": 11.678}, "sites": [["Hg", "4a", 0, 0, 0.25], ["Hg", "8g", 0, 0.3433, 0.25], ["Hg", "8j", 0.2148, 0.1421, 0], ["O", "16k", 0.2028, 0.1437, 0.178], ["Br", "8j", 0.2313, 0.3924, 0]], "relaxed_in": "r²SCAN", "starting_structure": "a measured one from the Crystallography Open Database"}, "ground_state": {"method": "r²SCAN", "program": "dft", "energy_above_hull_meV_per_atom": 0, "magnetic_order": "none"}, "notes_on_the_results": {"notes": ["The gap of these bands, 0.40 eV, is well under HSE06's with spin–orbit coupling, 1.08, so a light band's mass is probably too light.", "The remaining notes are on the crystal's structure and ground state.", "The ground state's band edges weren't searched for again with spin–orbit coupling, so its gap with that may be too wide.", "In r²SCAN, a gap as narrow as this crystal's is often half the real one, or less."], "on_the_method": {"known_error": "These bands' gap is far from HSE06's, which our tests don't cover, and a light band's mass can then be off by a factor of two or more."}}, "run_times": {"this_property": ["r²SCAN single point with band energies, 6 runs (22 atoms, 72 k-points): from 12 s (bands at 31 k-points) to 60 s (bands at 320 k-points) on 16 vCPUs (AMD EPYC), summing to 4.1 min.", "r²SCAN single point with band energies (22 atoms, 72 k-points, bands at 1 k-point): 19 s on 4 vCPUs (AMD EPYC).", "BoltzTraP2, band interpolation and Boltzmann transport (22 atoms, 6 bands, 708 irreducible k-points): 20 s on 4 vCPUs (AMD EPYC).", "Together these used 68 vCPU-minutes."]}}